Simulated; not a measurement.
{"molecule": "Ir(EtCp)", "what": "How (ethylcyclopentadienyl)iridium ionises, takes up an electron and breaks into ions, in the gas", "formula": "C7H9Ir", "ligands": {"EtCp": "ethylcyclopentadienyl"}, "about": "Each species is calculated as one molecule in vacuum, in its lowest form found. Molecules are chosen to fill series, and some have never been made.", "series": ["The ions of M(EtCp), in the gas", "The ions of IrX, in the gas", "The ions of Ir(EtCp)(C2H4)ₙ, in the gas", "The ions of Ir(EtCp)(CO)ₙ, in the gas", "Ions by the loss of EtCp from M(EtCp), in the gas", "Ions by the loss of X from IrX, in the gas", "Ions by the loss of EtCp from Ir(EtCp)(C2H4)ₙ, in the gas", "Ions by the loss of EtCp from Ir(EtCp)(CO)ₙ, in the gas"], "method": {"program": "PySCF 2.15.1, with density fitting. Our own code converges most of its orbitals, by direct minimisation, moves the atoms, and does some of its sums in a faster order.", "structures": "Relaxed in ωB97X-D3(BJ) and def2-TZVP (def2-SVP on C and H past 12 atoms), with core potentials beyond Kr, and with diffuse s and p functions for an anion. Differences of its forces gave the harmonic vibrations. Hirshfeld's charges and spins rest on spherical, spin-restricted Hartree–Fock atoms in their ground configurations, with fractional fillings.", "search": "A neutral's shapes, conformers and spins were searched with the learned potential OrbMol-v2, and then with DFT. Each ion was relaxed in its likely spins, first in def2-SVP, from the neutral's structure, from forms that the potential proposed and, with up to 8 atoms, from stretched and bent ones. It's the lowest form that any start reached, even if its bonds changed. Other isomers weren't searched for, and may lie lower.", "energies": "Differences of single points on those structures, with all electrons and scalar relativity (X2C), in x2c-TZVPPall with diffuse s, p and d functions (on H, x2c-TZVPall with a diffuse s). Each electronic state is the lowest found in ωB97X-D3(BJ), and the other methods start from it. Open shells are unrestricted, and so is a singlet where that was found to lower it. The main method is ωB97M-V, whose VV10 term is added after convergence, and B2GP-PLYP is a double hybrid. Each species has the spin that is lowest in ωB97M-V, unless all three other functionals put another lower. PBE0, and r²SCAN more so, tend to spread a hole or an extra electron too widely, which makes such ions too stable. An anion counts only if it holds its electron, in ωB97M-V and at its own structure, since the energy of one that doesn't depends on the basis.", "CCSD(T)": "On BHandHLYP's determinant of the same state, in x2c-QZVPPall with diffuse s to f functions (on H, x2c-TZVPPall with diffuse s and p). The empty orbitals are cut to the natural ones with fillings over about 10⁻⁴, and MP2 adds the rest. The valence is correlated, with the outer core of groups 1 to 12 and the filled d shell of groups 13 and 14. It isn't extrapolated to a complete basis.", "shared_terms": "Every method's value includes the same spin–orbit shift, from two-component X2C with Boettger's screening, in a split-valence basis, with 30% exact and 70% non-collinear Slater exchange, whose spin part is scaled where a transition metal's spin would otherwise change. In tests that scaling itself lowered a state by up to 0.14 eV (2% of an ionisation energy), and which states had it isn't recorded. The shift can also miss much of a degenerate level's lowering, which matters most in small radicals of heavy metals. Adiabatic values and thresholds are for 0 K, with the same unscaled zero-point energies. Vertical ones have none. An affinity is positive where the anion lies below the neutral.", "neutrals_whose_search_was_refined_in_PBE0-D3(BJ)_in_dft": ["Ir(EtCp)", "EtCp"]}, "checks_against_measurements": ["On 24 measured vertical ionisation energies of transition metals' compounds (d⁰ and d¹⁰ halides and oxides, metallocenes and two carbonyls), ωB97M-V is off by a mean of 0.22 eV (2.3%), which passes the limit of 5% that was set beforehand, as do its trends. It had no case like this one, so this counts as unchecked.", "On 23 measured adiabatic ionisation energies of transition metals' compounds (small oxides, carbonyls, Cp compounds and three monofluorides), ωB97M-V is off by a mean of 0.22 eV (2.9%), which passes the limit of 5% that was set beforehand, as do its trends. It had no case like this one, so this counts as unchecked.", "On 36 measured adiabatic electron affinities of transition metals' compounds (mostly oxides and carbonyls, with only two halides), ωB97M-V is off by a mean of 0.20 eV (9.8%), which passes the limit of 12% that was set beforehand, as do its trends. It had no case like this one, so this counts as unchecked.", "On 14 measured vertical detachment energies (two thirds of them of metal halides' closed-shell anions), ωB97M-V is off by a mean of 0.13 eV (2.7%), but that is too few to judge. It gave no value for 1 more. Its mean signed error is -2.0%, and its largest is 0.22 eV. Its differences between related molecules are 17% off, and 5 of the 5 that are clearly not zero have the right sign. The other methods' mean errors are PBE0-D3(BJ) 11.1% on 14, r²SCAN-D4 15.0% on 14, B2GP-PLYP-D3(BJ) 5.4% on 14, CCSD(T) 1.2% on 14.", "On 16 measured thresholds of dissociative ionisation (of halomethanes, three hydrides and three carbonyls), ωB97M-V is off by a mean of 0.25 eV (2.1%), which passes the limit of 3% that was set beforehand, as do its trends. It had no case like this one, so this counts as unchecked.", "Vertical affinities and the other thresholds have no check of their own."], "check_of_the_search": "120 of these molecules, of up to 25 atoms, were drawn at random and calculated again from other starts, with twice the search. Of 63 main-group ones, 59 kept their ionisation energies and adiabatic affinity within 0.05 eV (about 0.5% of an ionisation energy), and in 1 a value changed by over 0.2 eV or only one search found the ion. Of 57 with a transition metal, 54 kept their ionisation energies and adiabatic affinity within 0.05 eV (about 0.5% of an ionisation energy), and in none a value changed by over 0.2 eV or only one search found the ion.", "check_in_a_second_code": "Psi4 1.11 repeated ωB97M-V's single points for 56 small molecules drawn at random, from its own first guess and with no search for the electronic state. Of 99 adiabatic ionisation energies and affinities, 88 agree within 0.02 eV (about 0.2% of an ionisation energy, or 1% of an affinity), and 9 differ by over 0.1 eV. In 8 of those Psi4's total energies are the higher, as they would be if it stopped in a higher state. The median difference is 0.3 meV. ", "doubts": ["Some of these results are doubtful; see the notes after them."], "ionisation": {"vertical_ionisation_energy": {"eV": {"ωB97M-V": 6.35, "PBE0-D3(BJ)": 6.37, "r²SCAN-D4": 6.43, "B2GP-PLYP-D3(BJ)": 6.31, "CCSD(T)": 6.36}, "agreement": "They agree on its sign, and span 0.12 eV (2% of ωB97M-V's).", "of_which_eV": {"spin–orbit": -0.09}}, "adiabatic_ionisation_energy": {"eV": {"ωB97M-V": 6.19, "PBE0-D3(BJ)": 6.23, "r²SCAN-D4": 6.38, "B2GP-PLYP-D3(BJ)": 6.15, "CCSD(T)": 6.25}, "agreement": "They agree on its sign, and span 0.23 eV (4% of ωB97M-V's).", "of_which_eV": {"zero-point": 0.02, "spin–orbit": 0.02}}, "the_ion's_relaxation_from_the_neutral's_structure_in_ωB97M-V_eV": -0.29, "the_orbital_that_is_emptied_in_ωB97M-V": {"percent_on": {"Ir 5d": 43, "C 2p": 38, "Ir 6s": 13, "beyond the free atoms' filled and partly filled shells": 5}, "rms_radius_Å": 1.9, "without_that_electron_it_is_a": "doublet"}}, "attachment": {"vertical_electron_affinity": {"eV": {"ωB97M-V": 0.93, "PBE0-D3(BJ)": 0.97, "r²SCAN-D4": 1.06, "B2GP-PLYP-D3(BJ)": 0.99, "CCSD(T)": 1.1}, "agreement": "They agree on its sign, and span 0.17 eV (18% of ωB97M-V's).", "of_which_eV": {"spin–orbit": -0.05}}, "adiabatic_electron_affinity": {"eV": {"ωB97M-V": 1.07, "PBE0-D3(BJ)": 1.07, "r²SCAN-D4": 1.16, "B2GP-PLYP-D3(BJ)": 1.08, "CCSD(T)": 1.22}, "agreement": "They agree on its sign, and span 0.15 eV (14% of ωB97M-V's).", "of_which_eV": {"zero-point": 0.03, "spin–orbit": -0.07}}, "anion's_vertical_detachment_energy": {"eV": {"ωB97M-V": 1.11, "PBE0-D3(BJ)": 1.19, "r²SCAN-D4": 1.3, "B2GP-PLYP-D3(BJ)": 1.24, "CCSD(T)": 1.36}, "agreement": "They agree on its sign, and span 0.25 eV (23% of ωB97M-V's).", "of_which_eV": {"spin–orbit": -0.13}}, "the_ion's_relaxation_from_the_neutral's_structure_in_ωB97M-V_eV": -0.12, "the_extra_electron's_orbital_in_the_relaxed_anion_in_ωB97M-V": {"percent_on": {"Ir 6s": 69, "Ir 5d": 7, "C 2p": 7, "beyond the free atoms' filled and partly filled shells": 16}, "rms_radius_Å": 2.1, "without_that_electron_it_is_a": "triplet"}}, "breaking": {"a_threshold_is": "The least energy that an electron has to bring, for two parts at rest in their lowest forms. An ion can appear later than that, since no barrier or rate of breaking is calculated, and attachment happens only at the molecule's resonances, which aren't calculated either. A negative threshold means that the step gives out energy. To break a bond into neutrals or an ion pair, an electron usually has to excite the molecule first, which can take several eV more than the energy given. Only the breaks that are listed were calculated, and another, such as one within a ligand or the loss of H2 or HX, may need less.", "breaks": [{"parts": [{"species": "Ir", "name": "iridium atom", "spins": {"Ir": "quartet", "Ir⁺": "quintet", "Ir⁻": "triplet"}, "in_ωB97M-V_eV": {"adiabatic ionisation energy": 8.86, "adiabatic electron affinity": 1.39}}, {"species": "EtCp", "name": "ethylcyclopentadienyl radical", "spins": {"EtCp": "doublet", "EtCp⁺": "triplet", "EtCp⁻": "singlet"}, "in_ωB97M-V_eV": {"adiabatic ionisation energy": 7.92, "adiabatic electron affinity": 1.67}}], "thresholds": [{"bond dissociation energy at 0 K": "Ir(EtCp) → Ir + EtCp", "eV": {"ωB97M-V": 2.9, "PBE0-D3(BJ)": 2.92, "r²SCAN-D4": 3.07, "B2GP-PLYP-D3(BJ)": 3.15, "CCSD(T)": 3.1}, "agreement": "They agree on its sign, and span 0.25 eV (9% of ωB97M-V's).", "of_which_eV": {"zero-point": -0.08, "spin–orbit": -0.36}}, {"dissociative ionisation": "e⁻ + Ir(EtCp) → Ir⁺ + EtCp + 2 e⁻", "eV": {"ωB97M-V": 11.77, "PBE0-D3(BJ)": 11.78, "r²SCAN-D4": 11.91, "B2GP-PLYP-D3(BJ)": 11.96, "CCSD(T)": 11.77}, "agreement": "They agree on its sign, and span 0.19 eV (2% of ωB97M-V's).", "of_which_eV": {"zero-point": -0.08, "spin–orbit": -0.3}, "dissociation_energy_of_Ir(EtCp)⁺_into_these_in_ωB97M-V_eV": 5.58}, {"dissociative ionisation": "e⁻ + Ir(EtCp) → Ir + EtCp⁺ + 2 e⁻", "eV": {"ωB97M-V": 10.83, "PBE0-D3(BJ)": 10.74, "r²SCAN-D4": 10.83, "B2GP-PLYP-D3(BJ)": 10.95, "CCSD(T)": 11.11}, "agreement": "They agree on its sign, and span 0.37 eV (3% of ωB97M-V's).", "of_which_eV": {"zero-point": -0.06, "spin–orbit": -0.36}, "dissociation_energy_of_Ir(EtCp)⁺_into_these_in_ωB97M-V_eV": 4.64}, {"dissociative attachment": "e⁻ + Ir(EtCp) → Ir⁻ + EtCp", "eV": {"ωB97M-V": 1.51, "PBE0-D3(BJ)": 1.51, "r²SCAN-D4": 1.48, "B2GP-PLYP-D3(BJ)": 1.65, "CCSD(T)": 1.45}, "agreement": "They agree on its sign, and span 0.20 eV (13% of ωB97M-V's).", "of_which_eV": {"zero-point": -0.08, "spin–orbit": -0.14}, "dissociation_energy_of_Ir(EtCp)⁻_into_these_in_ωB97M-V_eV": 2.58}, {"dissociative attachment": "e⁻ + Ir(EtCp) → Ir + EtCp⁻", "eV": {"ωB97M-V": 1.24, "PBE0-D3(BJ)": 1.31, "r²SCAN-D4": 1.49, "B2GP-PLYP-D3(BJ)": 1.42, "CCSD(T)": 1.37}, "agreement": "They agree on its sign, and span 0.25 eV (20% of ωB97M-V's).", "of_which_eV": {"zero-point": -0.1, "spin–orbit": -0.36}, "dissociation_energy_of_Ir(EtCp)⁻_into_these_in_ωB97M-V_eV": 2.3}, {"ion pair": "e⁻ + Ir(EtCp) → Ir⁻ + EtCp⁺ + e⁻", "eV": {"ωB97M-V": 9.43, "PBE0-D3(BJ)": 9.33, "r²SCAN-D4": 9.24, "B2GP-PLYP-D3(BJ)": 9.45, "CCSD(T)": 9.45}, "agreement": "They agree on its sign, and span 0.21 eV (2% of ωB97M-V's).", "of_which_eV": {"zero-point": -0.06, "spin–orbit": -0.14}}]}], "notes": ["In ωB97M-V the lowest dissociative ionisation here is e⁻ + Ir(EtCp) → Ir + EtCp⁺ + 2 e⁻, at 10.83 eV. It's the lowest in the other methods too.", "In ωB97M-V the lowest dissociative attachment here is e⁻ + Ir(EtCp) → Ir + EtCp⁻, at 1.24 eV. Another is lower in r²SCAN-D4."]}, "structures": [{"species": "Ir(EtCp)", "spin": "triplet", "⟨S²⟩_in_ωB97M-V": 2.01, "spins_relaxed": ["singlet", "triplet"], "electronic_energies_of_other_low_spins_over_this_one_eV": {"singlet": {"ωB97M-V": 0.39, "PBE0-D3(BJ)": 0.31, "r²SCAN-D4": 0.31, "B2GP-PLYP-D3(BJ)": 0.06}}, "in_ωB97X-D3(BJ)": {"parts": [{"part": "Ir", "count": 1, "Hirshfeld_charge_e": 0.04, "Hirshfeld_spin": 1.6}, {"part": "EtCp", "count": 1, "distances_Å": {"Ir–C": [2.091, 2.168, 2.197, 2.307, 2.316]}, "Hirshfeld_charge_e": -0.04, "Hirshfeld_spin": 0.4}], "zero_point_energy_eV": 3.808, "atoms_Å": "Ir 0.000 0.000 0.000; C 0.361 1.328 1.713; C -0.748 1.748 0.871; C -0.915 3.081 0.195; C 0.368 3.637 -0.418; C -1.782 0.728 0.998; C -1.300 -0.285 1.884; C 0.010 0.082 2.315; H 1.276 1.891 1.894; H -1.690 2.980 -0.582; H -1.313 3.795 0.940; H 0.769 2.938 -1.169; H 0.183 4.606 -0.906; H 1.147 3.791 0.345; H -2.775 0.777 0.550; H -1.833 -1.192 2.167; H 0.647 -0.504 2.977"}}, {"species": "Ir(EtCp)⁺", "spin": "doublet", "⟨S²⟩_in_ωB97M-V": 0.76, "spins_relaxed": ["doublet", "quartet"], "starts_relaxed": {"by the learned potential": 26, "by DFT": 4}, "in_ωB97X-D3(BJ)": {"parts": [{"part": "Ir", "count": 1, "Hirshfeld_charge_e": 0.44, "Hirshfeld_spin": 0.76}, {"part": "EtCp", "count": 1, "distances_Å": {"Ir–C": [2.105, 2.115, 2.163, 2.183, 2.186]}, "Hirshfeld_charge_e": 0.56, "Hirshfeld_spin": 0.24}], "zero_point_energy_eV": 3.823, "atoms_Å": "Ir 0.000 0.000 0.000; C -2.005 0.239 0.838; C -1.154 -0.642 1.639; C -1.424 -2.090 1.922; C -1.762 -2.896 0.666; C -0.062 0.142 2.178; C -0.134 1.424 1.558; C -1.364 1.495 0.763; H -2.936 -0.044 0.347; H -0.549 -2.520 2.433; H -2.260 -2.133 2.641; H -0.931 -2.876 -0.061; H -1.938 -3.950 0.922; H -2.668 -2.522 0.165; H 0.706 -0.213 2.865; H 0.573 2.244 1.693; H -1.708 2.368 0.206"}}, {"species": "Ir(EtCp)⁻", "spin": "quartet", "⟨S²⟩_in_ωB97M-V": 3.76, "spins_relaxed": ["doublet", "quartet"], "electronic_energies_of_other_low_spins_over_this_one_eV": {"doublet": {"ωB97M-V": 0.6, "PBE0-D3(BJ)": 0.5, "r²SCAN-D4": 0.46, "B2GP-PLYP-D3(BJ)": 0.59}}, "starts_relaxed": {"by the learned potential": 36, "by DFT": 6}, "in_ωB97X-D3(BJ)": {"parts": [{"part": "Ir", "count": 1, "Hirshfeld_charge_e": -0.43, "Hirshfeld_spin": 2.53}, {"part": "EtCp", "count": 1, "distances_Å": {"Ir–C": [2.245, 2.251, 2.252, 2.261, 2.266]}, "Hirshfeld_charge_e": -0.57, "Hirshfeld_spin": 0.47}], "zero_point_energy_eV": 3.776, "atoms_Å": "Ir 0.000 0.000 0.000; C -0.843 -0.824 1.919; C 0.018 0.285 2.227; C 1.223 0.232 3.129; C 2.366 1.147 2.689; C -0.559 1.456 1.623; C -1.760 1.066 0.939; C -1.937 -0.344 1.124; H -0.699 -1.849 2.261; H 0.925 0.490 4.165; H 1.582 -0.811 3.160; H 2.057 2.206 2.700; H 3.243 1.045 3.354; H 2.661 0.902 1.656; H -0.171 2.472 1.697; H -2.432 1.731 0.396; H -2.765 -0.942 0.742"}}], "notes_on_the_results": {"doubts": ["CCSD(T) is unsure, since its triples move it by 0.74 eV for e⁻ + Ir(EtCp) → Ir⁺ + EtCp + 2 e⁻ (and over 0.6 eV for 1 more threshold).", "The spin–orbit shift, which is only rough for a transition metal's ions, is 0.36 eV for e⁻ + Ir(EtCp) → Ir + EtCp⁺ + 2 e⁻ (and over 0.3 eV for 3 more thresholds).", "The methods disagree on the spin of Ir⁺: the triplet is lower in ωB97M-V, by up to 0.13 eV. The relaxed Ir⁺ is taken as the quintet in every method.", "The methods disagree on the spin of EtCp⁺: the singlet is lower in ωB97M-V, by up to 0.08 eV. The relaxed EtCp⁺ is taken as the triplet in every method."]}, "run_times": ["ωB97X-D3(BJ) relaxations of a neutral species, with its vibrations, and its single points in four functionals and with spin–orbit coupling, and its ions at that structure, its Hartree–Fock orbitals and its dipole in small fields, in PySCF, 2 runs (16 to 17 atoms): 939 to 2,580 s each on 8 vCPUs (AMD EPYC).", "CCSD(T) in a quadruple-zeta basis, in PySCF, 6 runs (17 atoms): 6,508 to 18,686 s each on 32 vCPUs (AMD EPYC).", "search over the ions' shapes, conformers and spins, with the learned potential OrbMol-v2, 2 runs (16 to 17 atoms): 108 to 136 s each on 4 vCPUs (AMD EPYC).", "ωB97X-D3(BJ) relaxations of a cation, with its vibrations, and its single points in four functionals and with spin–orbit coupling, in PySCF, 2 runs (16 to 17 atoms): 622 to 2,221 s each on 8 vCPUs (AMD EPYC).", "ωB97X-D3(BJ) relaxations of an anion, with its vibrations, and its single points in four functionals and with spin–orbit coupling, in PySCF, 2 runs (16 to 17 atoms): 391 to 3,047 s each on 8 vCPUs (AMD EPYC, Intel Xeon).", "ωB97X-D3(BJ) relaxations of a neutral species, with its vibrations, and its single points in four functionals and with spin–orbit coupling, and its ions at that structure, its Hartree–Fock orbitals and its dipole in small fields, in PySCF (1 atoms): 168 s on 4 vCPUs (AMD EPYC).", "CCSD(T) in a quadruple-zeta basis, in PySCF, 3 runs (1 atoms): 50 to 87 s each on 4 vCPUs (AMD EPYC).", "ωB97X-D3(BJ) relaxations of a cation, with its vibrations, and its single points in four functionals and with spin–orbit coupling, in PySCF (1 atoms): 110 s on 4 vCPUs (AMD EPYC).", "ωB97X-D3(BJ) relaxations of an anion, with its vibrations, and its single points in four functionals and with spin–orbit coupling, in PySCF (1 atoms): 156 s on 4 vCPUs (Intel Xeon).", "CCSD(T) in a quadruple-zeta basis, in PySCF, 6 runs (16 atoms): 254 to 2,076 s each on 16 vCPUs (AMD EPYC, Intel Xeon)."]}